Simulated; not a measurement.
{"formula": "Rb3SrMn2F9", "space_group": "P-3m1", "property": "refractive index and optical absorption", "method": {"name": "r²SCAN+U by independent particles, moved to HSE06's gap, without excitons, local fields, phonons or spin–orbit coupling", "program": "dft", "known_error": "We have no test on magnets, and in our tests on 54 other crystals with direct gaps over 1.2 eV, it missed the refractive index measured below the gap by 3% on average."}, "notes": ["In a magnet one shift for all transitions is crude, and those within an ion's own shell, which colour many such crystals, are missing.", "The onsets share the error of HSE06's gap. We have no test on such salts of divalent manganese, and in our tests on ten ionic halides without moments, to which it gave 4 to 6 eV, HSE06 was 1.1 to 2.6 eV narrower than the measured band gap.", "The remaining notes are on the crystal's structure and ground state.", "In our tests on five chlorides and bromides, the gap in r²SCAN with a U was up to 1.5 eV too narrow. We have tested no fluoride, whose gap may be several eV too narrow.", "r²SCAN+U can choose the wrong magnetic order, or give one to a crystal that really has none."], "structure": {"cell": {"a": 6.187, "c": 7.684}, "sites": [["Rb", "1a", 0, 0, 0], ["Rb", "2d", "1/3", "2/3", 0.3169], ["Sr", "1b", 0, 0, 0.5], ["Mn", "2d", "1/3", "2/3", 0.8453], ["F", "3e", 0.5, 0, 0], ["F", "6i", 0.1752, 0.8248, 0.6849]], "relaxed_in": "r²SCAN+U (U = 1.7 eV on Mn)", "starting_structure": "a calculated one from the Alexandria database"}, "values": {"refractive_index_at_long_wavelengths": 1.47, "electronic_permittivity": 2.17, "refractive_index_at_589_nm": 1.48, "birefringence_at_long_wavelengths": 0.001, "birefringence_at_589_nm": 0.001, "abbe_number": 83, "onset_of_direct_absorption_at_1_per_μm_eV": 6.77, "onset_above_band_gap_eV": 1.62, "onset_of_direct_absorption_at_10_per_μm_eV": 7.78, "direct_absorption_at_589_nm_per_μm": 0, "efficiency_of_an_ideal_solar_cell_0.5_μm_thick_by_direct_absorption_percent": 0.0}, "ground_state": {"method": "r²SCAN+U", "program": "dft", "energy_above_hull_meV_per_atom": 32, "magnetic_order": "antiferromagnetic"}, "notes_on_the_results": {"notes": ["Every transition is moved up by 1.00 eV, which makes the least direct gap 5.16 eV, as in HSE06. That is also its band gap, to within 0.02 eV.", "The transition across r²SCAN+U's least direct gap, at Γ, is forbidden or nearly so: its Kane energy 2|p|²/m is under 0.01 eV. No transition at that point up to 3.0 eV higher has a mean Kane energy of 1 eV.", "Direct absorption that is under 1 per μm, but can still matter in a thick piece, begins at the least direct gap of 5.16 eV.", "The polarisations' onsets lie close together: their spread, from where one reaches 1 per μm to where all do, is 0.07 eV.", "Up to 12 eV, the mean ε₂, smoothed by 0.1 eV, has peaks of 0.48 at 7.9 eV and 1.8 at 10.3 eV."]}, "run_times": {"this_property": ["HSE06 single point with band energies (15 atoms, 18 k-points, bands at 2 k-points, spin-polarised): 46 s on 16 vCPUs (Intel Xeon).", "r²SCAN+U single point with independent-particle optics (15 atoms, 144 k-points, 132 bands, k·p interpolation between the k-points, spin-polarised): 3.5 min on 4 vCPUs (Intel Xeon).", "r²SCAN+U single point with independent-particle optics (15 atoms, 144 k-points, 1 k-point for the optics, 44 empty bands, spin-polarised): 1.9 min on 4 vCPUs (Intel Xeon).", "Together these used 34 vCPU-minutes."]}}